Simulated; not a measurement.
{"formula": "Y3CSe", "space_group": "C2/c", "property": "relaxed structure and formation energy", "method": {"name": "r²SCAN", "program": "dft", "known_error": "On compounds other than oxides and halides in our tests, it missed measured formation enthalpies by 0.06 eV per atom and volumes by 1.6% on average. Its competing phases and elements may have used any of our builds. Put on one zero, their energies agreed within 0.13 meV per atom in nine of ten, but about one magnetic run in fifty ended in another state."}, "notes": ["A learned potential took the relaxation's first steps, and DFT finished it. No distortion of lower symmetry was looked for, except any that an order of spins or orbitals brings, so the crystal may be unstable against one.", "The hull is built from a list of measured and predicted phases of these elements, in the same method. Most of those were relaxed by a learned potential and then loosely by DFT, which in a few left the potential's cell as it was.", "In our tests the cohesive energies of 22 transition metals missed by 0.4 eV per atom on average, and a compound carries its elements' errors in proportion.", "The states at the Fermi level are averaged over about 0.1 eV.", "A label such as Y1 counts that element's sites, in the structure's order.", "The formation energy is relative to hcp Y (ferromagnetic in r²SCAN, unlike the real metal; the moments lower that metal by about 40 meV per Y atom), graphite and trigonal Se.", "Our list of phases has no other structure of this formula, so none was compared."], "caution": "Some of these results are doubtful; see the notes after them.", "values": {"formation_energy_eV_per_atom": -1.074, "energy_above_hull_meV_per_atom": 54, "cohesive_energy_eV_per_atom": 5.58, "band_gap_eV": 0.0, "states_at_fermi_level_per_eV_per_atom": 0.4, "unenhanced_sommerfeld_coefficient_mJ_per_K2_per_mol_of_atoms": 0.93, "density_g_per_cm3": 5.0, "volume_Å3_per_atom": 23.77, "magnetic_order": "ferromagnetic", "kind_of_order_is_decided_in_this_method": true, "net_moment_μB_per_formula_unit": 0.18, "dimensions_of_bonding": 3, "is_polar": false, "nearest_neighbours_Å": {"Y–C": 2.4, "Y–Se": 2.83}, "neighbours": {"Y1": "3 C (1 at 2.52, 1 at 2.53 and 1 at 2.60 Å), 2 Se at 2.90 Å and 9 Y at 3.37 to 3.74 Å", "Y2": "2 C at 2.50 and 2.53 Å (98° apart), 2 Se at 2.85 and 2.89 Å and 7 Y at 3.37 to 3.71 Å", "Y3": "1 C at 2.40 Å, 2 Se at 2.83 and 2.90 Å and 4 Y at 3.47 to 3.62 Å", "C1": "6 Y (2 at 2.40, 2 at 2.53 and 2 at 2.60 Å)", "C2": "6 Y (2 at 2.50, 2 at 2.52 and 2 at 2.53 Å)", "Se": "6 Y at 2.83 to 2.90 Å"}, "lowest_mixture_of_other_formulas": [{"formula": "Y2CSe", "space_group": "R-3m", "share_of_atoms": 0.8, "formation_energy_eV_per_atom": -1.41, "structure_is_from": "Alexandria"}, {"formula": "Y", "share_of_atoms": 0.2}], "energy_above_that_mixture_meV_per_atom": 54}, "structure": {"cell": {"a": 13.036, "b": 11.334, "c": 6.505, "beta": 98.37}, "sites": [["Y", "8f", 0.104, 0.0819, 0.1103], ["Y", "8f", 0.103, 0.2381, 0.6107], ["Y", "8f", 0.111, 0.3983, 0.1316], ["C", "4e", 0, 0.252, 0.25], ["C", "4e", 0, 0.921, 0.25], ["Se", "8f", 0.2459, 0.4179, 0.5133]], "relaxed_in": "r²SCAN", "before_relaxation": {"source": "a calculated one from the Alexandria database", "space_group": "C2/c", "cell": {"a": 13.041, "b": 11.397, "c": 6.496, "beta": 98.41}, "sites": [["Y", "8f", 0.1041, 0.0813, 0.1109], ["Y", "8f", 0.1039, 0.237, 0.611], ["Y", "8f", 0.111, 0.3958, 0.1284], ["C", "4e", 0, 0.2512, 0.25], ["C", "4e", 0, 0.9204, 0.25], ["Se", "8f", 0.2446, 0.4183, 0.5129]]}}, "notes_on_the_results": {"notes": ["Through its 3 C and 2 Se, Y1 shares edges with 8 Y, and corners with 9 Y (Y–C/Se–Y 92 to 180°). Through its 2 C and 2 Se, Y2 shares edges with 5 Y, and corners with 10 Y (Y–C/Se–Y 87 to 180°). Through its 1 C and 2 Se, Y3 shares edges with 2 Y, and corners with 11 Y (Y–C/Se–Y 88 to 174°).", "DFT often gives a metal weak moments that the real one lacks, so this one's may not be real."]}, "run_times": {"relaxation_and_ground_state": ["The learned potential PET-MAD, first guess at the structure, which DFT may not use (20 atoms): 11 s on 4 vCPUs (AMD EPYC).", "r²SCAN single point (20 atoms, 24 k-points, spin-polarised): 39 s on 4 vCPUs (AMD EPYC).", "r²SCAN single point, 12 runs (20 atoms): from 8 s (64 k-points, light settings) to 73 s (64 k-points, spin-polarised, light settings) on 16 vCPUs, summing to 8.0 min.", "r²SCAN relaxation, 2 runs (20 atoms, 90 k-points): 24 s (4 steps) and 75 s (spin-polarised, 5 steps) on 16 vCPUs (AMD EPYC).", "r²SCAN single point with band energies (20 atoms, 192 k-points, bands at 149 k-points, spin-polarised): 2.1 min on 16 vCPUs (AMD EPYC).", "Together these used 3.2 vCPU-hours."]}}